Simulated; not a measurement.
{"formula": "NaGaI2", "space_group": "P4/mmm", "property": "refractive index and optical absorption", "method": {"name": "r²SCAN+rVV10 by independent particles, moved to HSE06's gap, without excitons, local fields, phonons or spin–orbit coupling", "program": "dft", "known_error": "In our tests on 54 crystals with direct gaps over 1.2 eV, it missed the refractive index measured below the gap by 3% on average, while Abbe numbers were about a quarter too high, and absorption near the edge was often only half the measured."}, "notes": ["If p, d or f levels of I form a band edge, spin–orbit coupling mixes them, which can shrink the spread between polarisations.", "The onsets share the error of HSE06's gap. In our tests on 31 oxides and halides of Zn, Cd, Ga, In, Ge, Sn or Sb, HSE06's gap was nearly always narrower than the measured one, by 0.55 eV on average.", "The remaining notes are on the crystal's structure and ground state.", "The gap of a halide in r²SCAN+rVV10 is typically 25 to 35% too narrow, by our tests."], "caution": "Some of these results are doubtful; see the notes after them.", "structure": {"cell": {"a": 4.564, "c": 6.463}, "sites": [["Na", "1a", 0, 0, 0], ["Ga", "1d", 0.5, 0.5, 0.5], ["I", "1b", 0, 0, 0.5], ["I", "1c", 0.5, 0.5, 0]], "relaxed_in": "r²SCAN+rVV10", "starting_structure": "a calculated one from the Open Quantum Materials Database"}, "values": {"refractive_index_at_long_wavelengths": 2.44, "electronic_permittivity": 5.97, "refractive_index_at_589_nm": 2.85, "refractive_index_at_589_nm_by_polarisation": {"across c": 2.83, "along c": 2.9}, "birefringence_at_long_wavelengths": 0.015, "birefringence_at_589_nm": 0.073, "abbe_number": null, "onset_of_direct_absorption_at_1_per_μm_eV": 2.01, "onset_above_band_gap_eV": 0.15, "onset_of_direct_absorption_at_10_per_μm_eV": 2.65, "direct_absorption_at_589_nm_per_μm": 1.5, "efficiency_of_an_ideal_solar_cell_0.5_μm_thick_by_direct_absorption_percent": 21.7}, "ground_state": {"method": "r²SCAN+rVV10", "program": "dft", "energy_above_hull_meV_per_atom": 73, "magnetic_order": "none"}, "notes_on_the_results": {"notes": ["Every transition is moved up by 0.31 eV, which makes the least direct gap 1.86 eV, as in HSE06. That is also its band gap.", "The transition across r²SCAN+rVV10's least direct gap, at R, is allowed: its Kane energy 2|p|²/m is 1.54 eV, as a mean over polarisations (2.3 across c and 0.00 along c).", "Some polarisation reaches 1 per μm at 1.93 eV, and at 2.12 eV all of them do, a spread of 0.20 eV. By axis, it is first reached at 1.93 eV across c and 2.12 eV along c.", "Up to 9 eV, the mean ε₂, smoothed by 0.1 eV, has peaks of 7.5 at 3.7 eV, 6.3 at 4.9 eV and 6.3 at 7.5 eV.", "Light of 589 nm lies above the direct gap, so the index there is the real part of a complex one, which we haven't tested and which can change fast with the wavelength. The mean index rises by 0.3097 from 656 to 486 nm, for an Abbe number of 6.0, which doesn't count, since the crystal absorbs at or near those wavelengths.", "Sunlight (AM1.5G) offers 18.1 mA/cm² above the band gap of 1.86 eV, of which a film 500 nm thick on a mirror, with no reflection at its front, absorbs 15.2. With only the radiative loss of a perfect absorber with that gap, a film's efficiency would be 21.7%.", "Spin–orbit coupling, which is left out, narrows the least direct gap by 0.05 eV, and may move the onsets by as much."]}, "run_times": {"this_property": ["HSE06 single point with band energies, 2 runs (4 atoms, 64 k-points, bands at 1 k-point): 4 to 6 s each on 16 vCPUs.", "r²SCAN+rVV10 single point with independent-particle optics (4 atoms, 108 k-points, 52 bands, k·p interpolation between the k-points): 36 s on 4 vCPUs (Intel Xeon).", "r²SCAN+rVV10 single point with independent-particle optics (4 atoms, 108 k-points, 1 k-point for the optics, 9 empty bands): 12 s on 4 vCPUs (Intel Xeon).", "Together these used 5.9 vCPU-minutes."]}}